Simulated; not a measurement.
{"material": "amorphous In₆₈Ga₃₂ oxide", "family": "amorphous oxide semiconductors", "design": {"base": "In", "second": "Ga", "second_percent": 32, "third": null, "third_percent": 0, "fourth": null, "fourth_percent": 0}, "nominal_atomic_percent": {"Ga": 12.8, "In": 27.2, "O": 60.0}, "method": "One cell of this glass, which learned potentials quenched from the melt and DFT then relaxed. One cell's values scatter about the glass's. Springs kept the hot anions from pairing. So fast a quench leaves more disorder than a real glass has, and the composition may really crystallise or unmix. VASP then calculated the cells in r²SCAN+rVV10 at one k-point, without spin. A learned potential proposes how the ions follow a strain or a field, and directions in which it slides are pinned. That can leave one cell's modulus a fifth too high. The moduli are Voigt's averages, an upper bound. Neighbours are counted within 1.32 times the cation's usual distance to its three nearest anions, and their means are over the cations. The mean bond length averages each kind of bond's median. The formation energy is from the elements' crystals and molecules, with no correction. The electrons' responses are plain r²SCAN's. The spectrum is of independent electrons on a finer mesh, with the empty bands raised by HSE06's shift. Tauc's line is fitted where α is 30,000 to 200,000 per cm, and no gap is given where it ends well below the cells' lowest transitions. The index is at 633 nm, from ε∞ in a finite field, with that spectrum's dispersion.", "check_against_measurements": {"summary": "Against measurements on dense films and bulk glasses of oxides and oxynitrides, this method's mean error, and its root-mean-square error in a change, were: density 1% low and 5% (45 cases); Young's modulus 18% low and 21% (29 cases); index 1% high and 3% (34 cases); dielectric constant κ 3% low and 37% (76 cases); Tauc gap 13% low and 23% (31 cases, and 1 with no value). Over amorphous materials of all sorts, they were 1% high and 2% for 50 bond lengths, and 1% high and 13% for 53 coordination numbers. No formation energy or thermal conductivity was compared.", "properties": {"density": {"bar": "met", "least_change_taken_as_resolved": "12%"}, "Young's modulus": {"bar": "missed, with an error in a change of 21% (23% among films), against a bar of 11% and 64% for predicting no change", "least_change_taken_as_resolved": "26%"}, "refractive index": {"bar": "missed, with an error in a change of 4.1% among films, against a bar of 3.5% and 19% for predicting no change", "least_change_taken_as_resolved": "7%"}, "dielectric constant κ": {"bar": "missed, with an error in a change of 37% (45% among films), against a bar of 15% and 90% for predicting no change", "least_change_taken_as_resolved": "57%"}, "mean bond length": {"bar": "missed, with an error in a change of 2.7% among films, against a bar of 2% and 22% for predicting no change", "least_change_taken_as_resolved": "4%"}, "mean coordination number": {"bar": "missed, with an error in a change of 13% (15% among films), against a bar of 10% and 69% for predicting no change", "least_change_taken_as_resolved": "17%"}}}, "atoms_in_the_cell": {"Ga": 13, "In": 27, "O": 60}, "density_g_per_cm3": 6.212, "youngs_modulus_gpa": 98.572, "mean_coordination": 5.175, "mean_bond_length_angstrom": 2.076, "formation_energy_ev_per_atom": -1.827, "bulk_modulus_gpa": 86.779, "shear_modulus_gpa": 37.603, "failures": [], "structure_from_the_learned_potential": {"cubic_cell_side_angstrom": 11.008, "positions_angstrom": {"Ga": [[10.387, 5.24, 9.027], [4.818, 6.441, 0.885], [9.458, 1.982, 4.79], [9.761, 4.97, 3.428], [6.257, 3.86, 0.621], [7.7, 5.706, 7.328], [7.495, 7.158, 2.681], [10.335, 6.962, 0.759], [7.013, 4.404, 4.32], [8.136, 10.062, 2.709], [0.747, 2.248, 9.855], [8.319, 10.985, 7.23], [6.948, 2.706, 6.643]], "In": [[8.454, 9.857, 10.408], [3.472, 4.43, 9.979], [3.02, 2.209, 6.994], [2.269, 10.709, 9.012], [4.396, 3.229, 3.708], [1.547, 7.327, 9.028], [0.175, 8.869, 3.481], [2.653, 0.26, 3.515], [7.524, 1.902, 2.489], [6.331, 8.168, 6.483], [4.823, 8.967, 9.556], [1.19, 5.886, 5.808], [5.496, 1.789, 9.029], [2.469, 8.808, 1.159], [4.183, 6.445, 3.943], [0.691, 0.131, 6.508], [5.808, 0.399, 5.193], [3.673, 1.146, 0.576], [8.726, 2.364, 9.714], [10.679, 0.973, 1.675], [4.149, 5.347, 6.986], [3.024, 9.054, 6.104], [7.669, 6.858, 10.294], [1.561, 4.437, 1.584], [10.233, 8.121, 6.787], [5.111, 9.199, 2.879], [1.384, 3.192, 4.406]], "O": [[3.095, 6.892, 5.78], [1.241, 1.533, 8.177], [8.141, 5.849, 3.829], [8.542, 5.497, 8.969], [3.058, 1.937, 4.915], [10.409, 3.444, 9.039], [5.183, 4.832, 4.93], [2.846, 0.037, 7.033], [9.931, 10.176, 7.01], [4.873, 2.814, 10.847], [6.878, 8.649, 9.626], [2.376, 4.188, 6.306], [0.131, 6.285, 7.651], [5.954, 6.263, 7.494], [5.425, 1.545, 6.936], [10.897, 4.603, 4.819], [3.279, 5.473, 0.76], [3.411, 1.983, 2.4], [10.316, 1.441, 10.703], [1.773, 3.514, 10.7], [8.033, 0.38, 9.017], [1.462, 9.984, 4.894], [4.525, 8.144, 0.404], [9.217, 0.803, 3.363], [6.334, 2.457, 4.71], [8.442, 1.594, 6.303], [3.162, 6.073, 8.733], [1.003, 10.56, 2.355], [8.498, 6.531, 1.162], [3.287, 8.01, 2.934], [10.767, 5.455, 1.984], [4.156, 3.418, 8.27], [4.588, 8.818, 7.519], [6.925, 8.773, 1.948], [6.161, 3.61, 2.473], [0.587, 8.027, 1.583], [0.126, 7.486, 5.044], [3.743, 10.41, 1.761], [4.215, 10.238, 4.606], [2.732, 4.657, 3.433], [8.683, 10.906, 1.131], [0.156, 1.75, 5.345], [4.466, 0.124, 9.768], [9.547, 8.125, 10.31], [7.684, 4.329, 6.134], [5.791, 7.881, 4.514], [1.845, 0.804, 10.704], [6.585, 0.105, 3.186], [5.99, 5.465, 10.746], [8.706, 3.355, 3.713], [0.572, 2.725, 2.494], [7.114, 2.972, 8.534], [7.707, 2.736, 0.516], [5.738, 6.296, 2.433], [0.333, 6.134, 10.347], [2.462, 8.921, 10.045], [9.108, 8.716, 3.424], [7.056, 10.128, 6.262], [8.301, 7.394, 6.838], [1.252, 8.882, 7.578]]}}, "structure_relaxed_by_dft": {"cubic_cell_side_angstrom": 10.991, "positions_angstrom": {"Ga": [[10.383, 5.221, 9.009], [4.8, 6.447, 0.887], [9.444, 1.972, 4.788], [9.74, 4.945, 3.417], [6.255, 3.876, 0.625], [7.7, 5.687, 7.321], [7.491, 7.158, 2.679], [10.313, 6.947, 0.757], [6.994, 4.396, 4.305], [8.127, 10.051, 2.72], [0.752, 2.219, 9.835], [8.285, 10.967, 7.232], [6.932, 2.711, 6.633]], "In": [[8.426, 9.864, 10.393], [3.498, 4.417, 9.963], [3.046, 2.193, 6.986], [2.282, 10.663, 8.987], [4.382, 3.233, 3.697], [1.557, 7.306, 9.024], [0.177, 8.849, 3.485], [2.638, 0.273, 3.506], [7.525, 1.887, 2.458], [6.319, 8.151, 6.476], [4.813, 8.947, 9.544], [1.193, 5.871, 5.786], [5.535, 1.762, 9.035], [2.446, 8.834, 1.165], [4.173, 6.448, 3.937], [0.686, 0.127, 6.508], [5.779, 0.401, 5.189], [3.64, 1.168, 0.561], [8.715, 2.386, 9.691], [10.661, 0.968, 1.663], [4.148, 5.333, 6.974], [3.025, 9.044, 6.075], [7.648, 6.86, 10.27], [1.558, 4.423, 1.573], [10.222, 8.112, 6.808], [5.106, 9.202, 2.852], [1.382, 3.184, 4.403]], "O": [[3.089, 6.888, 5.775], [1.256, 1.523, 8.155], [8.131, 5.838, 3.823], [8.535, 5.481, 8.975], [3.069, 1.935, 4.903], [10.413, 3.42, 9.0], [5.167, 4.831, 4.933], [2.864, 0.031, 7.009], [9.909, 10.164, 7.052], [4.883, 2.801, 10.839], [6.871, 8.65, 9.575], [2.374, 4.174, 6.303], [0.147, 6.277, 7.64], [5.949, 6.247, 7.488], [5.418, 1.528, 6.945], [10.867, 4.583, 4.825], [3.261, 5.469, 0.757], [3.367, 2.019, 2.379], [10.281, 1.418, 10.672], [1.808, 3.468, 10.689], [7.95, 0.408, 9.017], [1.446, 9.979, 4.884], [4.541, 8.166, 0.432], [9.212, 0.756, 3.381], [6.31, 2.456, 4.712], [8.43, 1.594, 6.309], [3.173, 6.064, 8.723], [0.999, 10.532, 2.334], [8.474, 6.506, 1.148], [3.272, 8.016, 2.933], [10.745, 5.43, 1.971], [4.175, 3.411, 8.258], [4.573, 8.794, 7.508], [6.92, 8.768, 1.918], [6.148, 3.6, 2.473], [0.588, 8.002, 1.593], [0.135, 7.488, 5.057], [3.738, 10.427, 1.754], [4.199, 10.223, 4.585], [2.712, 4.669, 3.432], [8.63, 10.93, 1.132], [0.167, 1.74, 5.337], [4.456, 0.121, 9.759], [9.54, 8.14, 10.296], [7.696, 4.323, 6.111], [5.787, 7.876, 4.495], [1.816, 0.751, 10.688], [6.563, 0.11, 3.183], [5.961, 5.469, 10.71], [8.691, 3.324, 3.684], [0.557, 2.713, 2.485], [7.103, 3.008, 8.524], [7.719, 2.767, 0.511], [5.732, 6.275, 2.433], [0.345, 6.108, 10.341], [2.475, 8.884, 10.042], [9.089, 8.669, 3.404], [7.032, 10.108, 6.245], [8.296, 7.386, 6.834], [1.261, 8.894, 7.595]]}}, "run_times": ["melt and quench on the learned potential PET-MAD-S 1.6, 6 runs (100 atoms): 5,705 to 9,880 s each on 4 vCPUs (AMD EPYC, Intel Xeon).", "r²SCAN+rVV10 relaxation in VASP, 6 runs (100 atoms): 1,916 to 5,746 s each on 16 vCPUs (AMD EPYC, Intel Xeon).", "r²SCAN response to a field in VASP, 4 runs (100 atoms): 1,601 to 3,442 s each on 16 vCPUs (AMD EPYC, Intel Xeon).", "r²SCAN+rVV10 force constants in VASP, 4 runs (100 atoms): 1,294 to 2,213 s each on 16 vCPUs (AMD EPYC, Intel Xeon).", "r²SCAN+rVV10 elastic constants in VASP, 6 runs (100 atoms): 2,429 to 3,262 s each on 16 vCPUs (AMD EPYC, Intel Xeon).", "HSE06 levels in VASP, 4 runs (100 atoms): 284 to 384 s each on 16 vCPUs (AMD EPYC, Intel Xeon).", "r²SCAN optical spectrum in VASP, 4 runs (100 atoms): 1,127 to 3,348 s each on 16 vCPUs (AMD EPYC, Intel Xeon)."]}